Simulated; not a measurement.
{"series": "A free film of ZrO2, 6 layers of cations thick, with 4 in each, at its crystal's own lattice, doped with 1 × (2 In for Zr and 1 O vacancy) in the cell", "what_changes": "the phase and its face", "about": "These values are gathered from the members' own records, and the series may have further members that aren't given here. A pair of members is compared in the methods that have both. The methods disagree on it if two put it in opposite orders, each by more than any stated margin, and it's otherwise too close to tell if one is within that margin. Signs are counted likewise. A percentage is null where the mean size is within the margin. Agreement between methods doesn't show that they're right.", "quantities": [{"quantity": "the segregation energy from the middle to the top layer, in eV for each atom of the first-named dopant", "methods_and_checks": ["Single points, in VASP unless another code is named, on r²SCAN+rVV10 structures that the learned potential PET-MAD searched, at 0 K with static nuclei. One-shot HSE06 is HSE06's energy and levels on r²SCAN+rVV10's orbitals, without self-consistency. Each member is in the lowest form that was found to keep its phase and its dopants' depth, and their sites in those needn't be alike. r²SCAN+rVV10's segregation energies, against 4 estimated from annealed surfaces (Y in ZrO2 and Al2O3, Ca in MgO and Mg in Al2O3): 143% off on average (our mark is 50%), and 3 are too large in size; 4 of 4 have the right sign. This missed our marks. Their trends across dopants, and the solution energies, are unchecked. A search with twice the effort, from another seed, found a lower form, by over 0.05 eV a cell, in 3 of 35 of the dopants' depths that keep their phase. The largest gain was 1.05 eV a cell, or 70% of their mean solution energy."], "members": [{"member": "monoclinic (P2₁/c), (-111)", "note": "Its record lists doubts. With the dopants in the second layer, the O vacancy has ended at or partly at the top face, so the values there include its own segregation.", "r²SCAN+rVV10": -0.864, "r²SCAN": -0.811, "PBEsol": -0.83, "LDA": -0.903, "one-shot HSE06": -0.799}, {"member": "monoclinic (P2₁/c), (001)", "note": "Its record lists doubts.", "r²SCAN+rVV10": -0.783, "r²SCAN": -0.782, "PBEsol": -0.752, "LDA": -0.796, "one-shot HSE06": -0.82}, {"member": "polar orthorhombic (Pca2₁), (001), with 2 × (OH⁻ added on the polarisation's positive face and H⁺ added on its negative one)", "note": "Its record lists doubts. With the dopants in the middle, the bonds of a face's layer change by 0.49 Å, though the film passes our mark, so the values that count from it include that rearrangement. Its top is the polarisation's negative face.", "r²SCAN+rVV10": -0.394, "r²SCAN": -0.31, "PBEsol": -0.354, "LDA": -0.525, "one-shot HSE06": -0.308}, {"member": "polar orthorhombic (Pca2₁), (100)", "note": "Its record lists doubts. With the dopants in the middle, the bonds of a face's layer change by 0.34 Å, though the film passes our mark, so the values that count from it include that rearrangement.", "r²SCAN+rVV10": -0.575, "r²SCAN": -0.541, "PBEsol": -0.591, "LDA": -0.694, "one-shot HSE06": -0.599}, {"member": "tetragonal (P4₂/nmc), (101)", "note": "Its record lists doubts. With the dopants in the middle, the bonds of a face's layer change by 0.38 Å, though the film passes our mark, so the values that count from it include that rearrangement.", "r²SCAN+rVV10": -0.578, "r²SCAN": -0.568, "PBEsol": -0.585, "LDA": -0.607, "one-shot HSE06": -0.594}], "agreement": {"margin": 0.03, "all methods": {"on_each_member's_sign": {"agree": 5, "disagree": 0}, "on_each_pair's_order": {"agree": 8, "disagree": 0, "too_close_to_tell": 2}}, "r²SCAN against r²SCAN+rVV10": {"on_each_member's_sign": {"agree": 5, "disagree": 0}, "on_each_pair's_order": {"agree": 8, "disagree": 0, "too_close_to_tell": 2}, "mean_difference": 0.0364, "mean_absolute_difference_as_percent_of_the_mean_size": 5.7, "mean_absolute_difference_in_changes_between_members_as_percent_of_their_mean_size": 18.2}, "PBEsol against r²SCAN+rVV10": {"on_each_member's_sign": {"agree": 5, "disagree": 0}, "on_each_pair's_order": {"agree": 9, "disagree": 0, "too_close_to_tell": 1}, "mean_difference": 0.0164, "mean_absolute_difference_as_percent_of_the_mean_size": 4.0, "mean_absolute_difference_in_changes_between_members_as_percent_of_their_mean_size": 13.3}, "LDA against r²SCAN+rVV10": {"on_each_member's_sign": {"agree": 5, "disagree": 0}, "on_each_pair's_order": {"agree": 9, "disagree": 0, "too_close_to_tell": 1}, "mean_difference": -0.0662, "mean_absolute_difference_as_percent_of_the_mean_size": 10.4, "mean_absolute_difference_in_changes_between_members_as_percent_of_their_mean_size": 28.4}, "one-shot HSE06 against r²SCAN+rVV10": {"on_each_member's_sign": {"agree": 5, "disagree": 0}, "on_each_pair's_order": {"agree": 8, "disagree": 0, "too_close_to_tell": 2}, "mean_difference": 0.0148, "mean_absolute_difference_as_percent_of_the_mean_size": 7.1, "mean_absolute_difference_in_changes_between_members_as_percent_of_their_mean_size": 29.2}}}, {"quantity": "the segregation energy from the middle to the second layer, in eV for each atom of the first-named dopant", "methods_and_checks": ["Single points, in VASP unless another code is named, on r²SCAN+rVV10 structures that the learned potential PET-MAD searched, at 0 K with static nuclei. One-shot HSE06 is HSE06's energy and levels on r²SCAN+rVV10's orbitals, without self-consistency. Each member is in the lowest form that was found to keep its phase and its dopants' depth, and their sites in those needn't be alike. r²SCAN+rVV10's segregation energies, against 4 estimated from annealed surfaces (Y in ZrO2 and Al2O3, Ca in MgO and Mg in Al2O3): 143% off on average (our mark is 50%), and 3 are too large in size; 4 of 4 have the right sign. This missed our marks. Their trends across dopants, and the solution energies, are unchecked. A search with twice the effort, from another seed, found a lower form, by over 0.05 eV a cell, in 3 of 35 of the dopants' depths that keep their phase. The largest gain was 1.05 eV a cell, or 70% of their mean solution energy."], "members": [{"member": "monoclinic (P2₁/c), (-111)", "note": "Its record lists doubts. With the dopants in the second layer, the O vacancy has ended at or partly at the top face, so the values there include its own segregation.", "r²SCAN+rVV10": -0.339, "r²SCAN": -0.275, "PBEsol": -0.277, "LDA": -0.368, "one-shot HSE06": -0.272}, {"member": "monoclinic (P2₁/c), (001)", "note": "Its record lists doubts.", "r²SCAN+rVV10": -0.28, "r²SCAN": -0.325, "PBEsol": -0.238, "LDA": -0.144, "one-shot HSE06": -0.39}, {"member": "polar orthorhombic (Pca2₁), (100)", "note": "Its record lists doubts. With the dopants in the middle, the bonds of a face's layer change by 0.34 Å, though the film passes our mark, so the values that count from it include that rearrangement.", "r²SCAN+rVV10": -0.147, "r²SCAN": -0.116, "PBEsol": -0.175, "LDA": -0.227, "one-shot HSE06": -0.146}, {"member": "tetragonal (P4₂/nmc), (101)", "note": "Its record lists doubts. With the dopants in the middle, the bonds of a face's layer change by 0.38 Å, though the film passes our mark, so the values that count from it include that rearrangement.", "r²SCAN+rVV10": -0.429, "r²SCAN": -0.422, "PBEsol": -0.401, "LDA": -0.418, "one-shot HSE06": -0.423}], "agreement": {"margin": 0.03, "all methods": {"on_each_member's_sign": {"agree": 4, "disagree": 0}, "on_each_pair's_order": {"agree": 4, "disagree": 2}}, "r²SCAN against r²SCAN+rVV10": {"on_each_member's_sign": {"agree": 4, "disagree": 0}, "on_each_pair's_order": {"agree": 5, "disagree": 1}, "mean_difference": 0.0143, "mean_absolute_difference_as_percent_of_the_mean_size": 12.3, "mean_absolute_difference_in_changes_between_members_as_percent_of_their_mean_size": 38.8}, "PBEsol against r²SCAN+rVV10": {"on_each_member's_sign": {"agree": 4, "disagree": 0}, "on_each_pair's_order": {"agree": 6, "disagree": 0}, "mean_difference": 0.026, "mean_absolute_difference_as_percent_of_the_mean_size": 13.4, "mean_absolute_difference_in_changes_between_members_as_percent_of_their_mean_size": 31.4}, "LDA against r²SCAN+rVV10": {"on_each_member's_sign": {"agree": 4, "disagree": 0}, "on_each_pair's_order": {"agree": 5, "disagree": 1}, "mean_difference": 0.0095, "mean_absolute_difference_as_percent_of_the_mean_size": 21.4, "mean_absolute_difference_in_changes_between_members_as_percent_of_their_mean_size": 76.0}, "one-shot HSE06 against r²SCAN+rVV10": {"on_each_member's_sign": {"agree": 4, "disagree": 0}, "on_each_pair's_order": {"agree": 5, "disagree": 1}, "mean_difference": -0.009, "mean_absolute_difference_as_percent_of_the_mean_size": 15.4, "mean_absolute_difference_in_changes_between_members_as_percent_of_their_mean_size": 59.2}}}, {"quantity": "the segregation energy from the second to the top layer, in eV for each atom of the first-named dopant", "methods_and_checks": ["Single points, in VASP unless another code is named, on r²SCAN+rVV10 structures that the learned potential PET-MAD searched, at 0 K with static nuclei. One-shot HSE06 is HSE06's energy and levels on r²SCAN+rVV10's orbitals, without self-consistency. Each member is in the lowest form that was found to keep its phase and its dopants' depth, and their sites in those needn't be alike. r²SCAN+rVV10's segregation energies, against 4 estimated from annealed surfaces (Y in ZrO2 and Al2O3, Ca in MgO and Mg in Al2O3): 143% off on average (our mark is 50%), and 3 are too large in size; 4 of 4 have the right sign. This missed our marks. Their trends across dopants, and the solution energies, are unchecked. A search with twice the effort, from another seed, found a lower form, by over 0.05 eV a cell, in 3 of 35 of the dopants' depths that keep their phase. The largest gain was 1.05 eV a cell, or 70% of their mean solution energy."], "members": [{"member": "monoclinic (P2₁/c), (-111)", "note": "Its record lists doubts. With the dopants in the second layer, the O vacancy has ended at or partly at the top face, so the values there include its own segregation.", "r²SCAN+rVV10": -0.525, "r²SCAN": -0.535, "PBEsol": -0.553, "LDA": -0.536, "one-shot HSE06": -0.526}, {"member": "monoclinic (P2₁/c), (001)", "note": "Its record lists doubts.", "r²SCAN+rVV10": -0.503, "r²SCAN": -0.457, "PBEsol": -0.514, "LDA": -0.652, "one-shot HSE06": -0.43}, {"member": "polar orthorhombic (Pca2₁), (100)", "note": "Its record lists doubts. With the dopants in the middle, the bonds of a face's layer change by 0.34 Å, though the film passes our mark, so the values that count from it include that rearrangement.", "r²SCAN+rVV10": -0.428, "r²SCAN": -0.425, "PBEsol": -0.416, "LDA": -0.468, "one-shot HSE06": -0.453}, {"member": "tetragonal (P4₂/nmc), (101)", "note": "Its record lists doubts. With the dopants in the middle, the bonds of a face's layer change by 0.38 Å, though the film passes our mark, so the values that count from it include that rearrangement.", "r²SCAN+rVV10": -0.149, "r²SCAN": -0.146, "PBEsol": -0.184, "LDA": -0.19, "one-shot HSE06": -0.17}], "agreement": {"margin": 0.03, "all methods": {"on_each_member's_sign": {"agree": 4, "disagree": 0}, "on_each_pair's_order": {"agree": 4, "disagree": 1, "too_close_to_tell": 1}}, "r²SCAN against r²SCAN+rVV10": {"on_each_member's_sign": {"agree": 4, "disagree": 0}, "on_each_pair's_order": {"agree": 5, "disagree": 0, "too_close_to_tell": 1}, "mean_difference": 0.0105, "mean_absolute_difference_as_percent_of_the_mean_size": 3.9, "mean_absolute_difference_in_changes_between_members_as_percent_of_their_mean_size": 14.0}, "PBEsol against r²SCAN+rVV10": {"on_each_member's_sign": {"agree": 4, "disagree": 0}, "on_each_pair's_order": {"agree": 5, "disagree": 0, "too_close_to_tell": 1}, "mean_difference": -0.0155, "mean_absolute_difference_as_percent_of_the_mean_size": 5.4, "mean_absolute_difference_in_changes_between_members_as_percent_of_their_mean_size": 13.1}, "LDA against r²SCAN+rVV10": {"on_each_member's_sign": {"agree": 4, "disagree": 0}, "on_each_pair's_order": {"agree": 5, "disagree": 0, "too_close_to_tell": 1}, "mean_difference": -0.0603, "mean_absolute_difference_as_percent_of_the_mean_size": 15.0, "mean_absolute_difference_in_changes_between_members_as_percent_of_their_mean_size": 34.5}, "one-shot HSE06 against r²SCAN+rVV10": {"on_each_member's_sign": {"agree": 4, "disagree": 0}, "on_each_pair's_order": {"agree": 4, "disagree": 0, "too_close_to_tell": 2}, "mean_difference": 0.0065, "mean_absolute_difference_as_percent_of_the_mean_size": 7.5, "mean_absolute_difference_in_changes_between_members_as_percent_of_their_mean_size": 26.1}}}, {"quantity": "the solution energy in the middle, against the dopants' and the host's own compounds, in eV for each atom of the first-named dopant", "methods_and_checks": ["Single points, in VASP unless another code is named, on r²SCAN+rVV10 structures that the learned potential PET-MAD searched, at 0 K with static nuclei. One-shot HSE06 is HSE06's energy and levels on r²SCAN+rVV10's orbitals, without self-consistency. Each member is in the lowest form that was found to keep its phase and its dopants' depth, and their sites in those needn't be alike. r²SCAN+rVV10's segregation energies, against 4 estimated from annealed surfaces (Y in ZrO2 and Al2O3, Ca in MgO and Mg in Al2O3): 143% off on average (our mark is 50%), and 3 are too large in size; 4 of 4 have the right sign. This missed our marks. Their trends across dopants, and the solution energies, are unchecked. A search with twice the effort, from another seed, found a lower form, by over 0.05 eV a cell, in 3 of 35 of the dopants' depths that keep their phase. The largest gain was 1.05 eV a cell, or 70% of their mean solution energy."], "members": [{"member": "monoclinic (P2₁/c), (-111)", "note": "Its record lists doubts. With the dopants in the second layer, the O vacancy has ended at or partly at the top face, so the values there include its own segregation.", "r²SCAN+rVV10": 1.045, "r²SCAN": 1.002, "PBEsol": 0.996, "LDA": 1.051, "one-shot HSE06": 0.981}, {"member": "monoclinic (P2₁/c), (001)", "note": "Its record lists doubts.", "r²SCAN+rVV10": 0.91, "r²SCAN": 0.933, "PBEsol": 0.894, "LDA": 0.865, "one-shot HSE06": 0.949}, {"member": "polar orthorhombic (Pca2₁), (001), with 2 × (OH⁻ added on the polarisation's positive face and H⁺ added on its negative one)", "note": "Its record lists doubts. With the dopants in the middle, the bonds of a face's layer change by 0.49 Å, though the film passes our mark, so the values that count from it include that rearrangement. Its top is the polarisation's negative face.", "r²SCAN+rVV10": 0.26, "r²SCAN": 0.211, "PBEsol": 0.202, "LDA": 0.265, "one-shot HSE06": 0.162}, {"member": "polar orthorhombic (Pca2₁), (100)", "note": "Its record lists doubts. With the dopants in the middle, the bonds of a face's layer change by 0.34 Å, though the film passes our mark, so the values that count from it include that rearrangement.", "r²SCAN+rVV10": 0.85, "r²SCAN": 0.837, "PBEsol": 0.782, "LDA": 0.782, "one-shot HSE06": 0.81}, {"member": "tetragonal (P4₂/nmc), (101)", "note": "Its record lists doubts. With the dopants in the middle, the bonds of a face's layer change by 0.38 Å, though the film passes our mark, so the values that count from it include that rearrangement.", "r²SCAN+rVV10": 0.716, "r²SCAN": 0.664, "PBEsol": 0.676, "LDA": 0.78, "one-shot HSE06": 0.624}], "agreement": {"margin": 0.03, "all methods": {"on_each_member's_sign": {"agree": 5, "disagree": 0}, "on_each_pair's_order": {"agree": 9, "disagree": 0, "too_close_to_tell": 1}}, "r²SCAN against r²SCAN+rVV10": {"on_each_member's_sign": {"agree": 5, "disagree": 0}, "on_each_pair's_order": {"agree": 10, "disagree": 0}, "mean_difference": -0.0268, "mean_absolute_difference_as_percent_of_the_mean_size": 4.8, "mean_absolute_difference_in_changes_between_members_as_percent_of_their_mean_size": 10.5}, "PBEsol against r²SCAN+rVV10": {"on_each_member's_sign": {"agree": 5, "disagree": 0}, "on_each_pair's_order": {"agree": 10, "disagree": 0}, "mean_difference": -0.0462, "mean_absolute_difference_as_percent_of_the_mean_size": 6.1, "mean_absolute_difference_in_changes_between_members_as_percent_of_their_mean_size": 6.9}, "LDA against r²SCAN+rVV10": {"on_each_member's_sign": {"agree": 5, "disagree": 0}, "on_each_pair's_order": {"agree": 9, "disagree": 0, "too_close_to_tell": 1}, "mean_difference": -0.0076, "mean_absolute_difference_as_percent_of_the_mean_size": 5.0, "mean_absolute_difference_in_changes_between_members_as_percent_of_their_mean_size": 17.9}, "one-shot HSE06 against r²SCAN+rVV10": {"on_each_member's_sign": {"agree": 5, "disagree": 0}, "on_each_pair's_order": {"agree": 10, "disagree": 0}, "mean_difference": -0.051, "mean_absolute_difference_as_percent_of_the_mean_size": 8.8, "mean_absolute_difference_in_changes_between_members_as_percent_of_their_mean_size": 18.5}}}, {"quantity": "the solution energy in the top layer, against the dopants' and the host's own compounds, in eV for each atom of the first-named dopant", "methods_and_checks": ["Single points, in VASP unless another code is named, on r²SCAN+rVV10 structures that the learned potential PET-MAD searched, at 0 K with static nuclei. One-shot HSE06 is HSE06's energy and levels on r²SCAN+rVV10's orbitals, without self-consistency. Each member is in the lowest form that was found to keep its phase and its dopants' depth, and their sites in those needn't be alike. r²SCAN+rVV10's segregation energies, against 4 estimated from annealed surfaces (Y in ZrO2 and Al2O3, Ca in MgO and Mg in Al2O3): 143% off on average (our mark is 50%), and 3 are too large in size; 4 of 4 have the right sign. This missed our marks. Their trends across dopants, and the solution energies, are unchecked. A search with twice the effort, from another seed, found a lower form, by over 0.05 eV a cell, in 3 of 35 of the dopants' depths that keep their phase. The largest gain was 1.05 eV a cell, or 70% of their mean solution energy."], "members": [{"member": "monoclinic (P2₁/c), (-111)", "note": "Its record lists doubts. With the dopants in the second layer, the O vacancy has ended at or partly at the top face, so the values there include its own segregation.", "r²SCAN+rVV10": 0.181, "r²SCAN": 0.192, "PBEsol": 0.166, "LDA": 0.148, "one-shot HSE06": 0.183}, {"member": "monoclinic (P2₁/c), (001)", "note": "Its record lists doubts.", "r²SCAN+rVV10": 0.127, "r²SCAN": 0.151, "PBEsol": 0.142, "LDA": 0.069, "one-shot HSE06": 0.129}, {"member": "polar orthorhombic (Pca2₁), (001), with 2 × (OH⁻ added on the polarisation's positive face and H⁺ added on its negative one)", "note": "Its record lists doubts. With the dopants in the middle, the bonds of a face's layer change by 0.49 Å, though the film passes our mark, so the values that count from it include that rearrangement. Its top is the polarisation's negative face.", "r²SCAN+rVV10": -0.134, "r²SCAN": -0.1, "PBEsol": -0.152, "LDA": -0.26, "one-shot HSE06": -0.147}, {"member": "polar orthorhombic (Pca2₁), (100)", "note": "Its record lists doubts. With the dopants in the middle, the bonds of a face's layer change by 0.34 Å, though the film passes our mark, so the values that count from it include that rearrangement.", "r²SCAN+rVV10": 0.275, "r²SCAN": 0.295, "PBEsol": 0.192, "LDA": 0.088, "one-shot HSE06": 0.211}, {"member": "tetragonal (P4₂/nmc), (101)", "note": "Its record lists doubts. With the dopants in the middle, the bonds of a face's layer change by 0.38 Å, though the film passes our mark, so the values that count from it include that rearrangement.", "r²SCAN+rVV10": 0.139, "r²SCAN": 0.095, "PBEsol": 0.091, "LDA": 0.173, "one-shot HSE06": 0.03}], "agreement": {"margin": 0.03, "all methods": {"on_each_member's_sign": {"agree": 4, "disagree": 0, "too_close_to_tell": 1}, "on_each_pair's_order": {"agree": 4, "disagree": 3, "too_close_to_tell": 3}}, "r²SCAN against r²SCAN+rVV10": {"on_each_member's_sign": {"agree": 5, "disagree": 0}, "on_each_pair's_order": {"agree": 9, "disagree": 0, "too_close_to_tell": 1}, "mean_difference": 0.009, "mean_absolute_difference_as_percent_of_the_mean_size": 15.5, "mean_absolute_difference_in_changes_between_members_as_percent_of_their_mean_size": 19.4}, "PBEsol against r²SCAN+rVV10": {"on_each_member's_sign": {"agree": 5, "disagree": 0}, "on_each_pair's_order": {"agree": 7, "disagree": 0, "too_close_to_tell": 3}, "mean_difference": -0.0298, "mean_absolute_difference_as_percent_of_the_mean_size": 20.9, "mean_absolute_difference_in_changes_between_members_as_percent_of_their_mean_size": 26.3}, "LDA against r²SCAN+rVV10": {"on_each_member's_sign": {"agree": 5, "disagree": 0}, "on_each_pair's_order": {"agree": 5, "disagree": 2, "too_close_to_tell": 3}, "mean_difference": -0.074, "mean_absolute_difference_as_percent_of_the_mean_size": 51.2, "mean_absolute_difference_in_changes_between_members_as_percent_of_their_mean_size": 61.4}, "one-shot HSE06 against r²SCAN+rVV10": {"on_each_member's_sign": {"agree": 4, "disagree": 0, "too_close_to_tell": 1}, "on_each_pair's_order": {"agree": 8, "disagree": 0, "too_close_to_tell": 2}, "mean_difference": -0.0364, "mean_absolute_difference_as_percent_of_the_mean_size": 22.2, "mean_absolute_difference_in_changes_between_members_as_percent_of_their_mean_size": 33.0}}}, {"quantity": "the change in the top's vacuum level over the bottom's, with the dopants in the top layer, in eV", "methods_and_checks": [{"for": ["monoclinic (P2₁/c), (-111)", "monoclinic (P2₁/c), (001)", "polar orthorhombic (Pca2₁), (100)", "tetragonal (P4₂/nmc), (101)"], "about": "Single points, in VASP unless another code is named, on r²SCAN+rVV10 structures that the learned potential PET-MAD searched, at 0 K with static nuclei. One-shot HSE06 is HSE06's energy and levels on r²SCAN+rVV10's orbitals, without self-consistency. Each member is in the lowest form that was found to keep its phase and its dopants' depth, and their sites in those needn't be alike. It hasn't been checked against measurements. A search with twice the effort, from another seed, found a lower form, by over 0.05 eV a cell, in 3 of 35 of the dopants' depths that keep their phase. The largest gain was 1.05 eV a cell, or 70% of their mean solution energy. A doped film often has several nearly tied forms, and which is lowest can change the vacuum's step by 1 eV, or as much as its whole size."}, {"for": ["polar orthorhombic (Pca2₁), (001), with 2 × (OH⁻ added on the polarisation's positive face and H⁺ added on its negative one)"], "about": "Single points, in VASP unless another code is named, on r²SCAN+rVV10 structures that the learned potential PET-MAD searched, at 0 K with static nuclei. One-shot HSE06 is HSE06's energy and levels on r²SCAN+rVV10's orbitals, without self-consistency. Each member is in the lowest form that was found to keep its phase and its dopants' depth, and their sites in those needn't be alike. It hasn't been checked against measurements. A search with twice the effort, from another seed, found a lower form, by over 0.05 eV a cell, in 3 of 35 of the dopants' depths that keep their phase. The largest gain was 1.05 eV a cell, or 70% of their mean solution energy. With hydrogen on the faces, the levels depend on which of several nearly tied arrangements is lowest. In 33 of our first 94 watered films with several forms, those within 0.1 eV of each other differed by over 0.5 eV in the vacuum's step, and by up to 1.9 eV, or 30% of an ionisation energy. A doped film often has several nearly tied forms, and which is lowest can change the vacuum's step by 1 eV, or as much as its whole size."}], "members": [{"member": "monoclinic (P2₁/c), (-111)", "note": "Its record lists doubts. With the dopants in the second layer, the O vacancy has ended at or partly at the top face, so the values there include its own segregation.", "r²SCAN+rVV10": -0.49, "r²SCAN": -0.49, "PBEsol": -0.44, "LDA": -0.43}, {"member": "monoclinic (P2₁/c), (001)", "note": "Its record lists doubts. "}, {"member": "polar orthorhombic (Pca2₁), (001), with 2 × (OH⁻ added on the polarisation's positive face and H⁺ added on its negative one)", "note": "Its record lists doubts. With the dopants in the middle, the bonds of a face's layer change by 0.49 Å, though the film passes our mark, so the values that count from it include that rearrangement. Its top is the polarisation's negative face.", "r²SCAN+rVV10": 0.09, "r²SCAN": 0.09, "PBEsol": 0.12, "LDA": 0.14}, {"member": "polar orthorhombic (Pca2₁), (100)", "note": "Its record lists doubts. With the dopants in the middle, the bonds of a face's layer change by 0.34 Å, though the film passes our mark, so the values that count from it include that rearrangement.", "r²SCAN+rVV10": -0.02, "r²SCAN": -0.02, "PBEsol": -0.01, "LDA": 0.0}, {"member": "tetragonal (P4₂/nmc), (101)", "note": "Its record lists doubts. With the dopants in the middle, the bonds of a face's layer change by 0.38 Å, though the film passes our mark, so the values that count from it include that rearrangement.", "r²SCAN+rVV10": -0.09, "r²SCAN": -0.09, "PBEsol": -0.09, "LDA": -0.08}]}]}